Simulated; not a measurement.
{"formula": "Mn2Pd5Ge", "space_group": "Pbam", "property": "Bader charges", "method": {"name": "r²SCAN, with Bader's analysis of the density", "program": "our DFT code", "known_error": "In our tests on over 100 crystals, our DFT code's and VASP's mean charges of an element differed by 0.01 e in the median, and by about 0.3 e at most, in perchlorates, where our DFT code's match a calculation with all the electrons."}, "notes": ["A Bader charge is not an oxidation state: in a salt it's usually smaller, and in an alloy it also counts how the atoms share the space.", "Our own script averages the atoms' charges, and gives any maximum of the density on a bond between two like atoms of a non-metal or metalloid to those atoms.", "Electrons between the atoms, as in an electride, count as an atom's unless the density has a maximum there.", "The remaining notes are on the crystal's structure and ground state.", "r²SCAN can give a metal moments that are too large, or that the real one lacks, and can choose the wrong order."], "structure": {"cell": {"a": 5.443, "b": 10.662, "c": 4.084}, "sites": [["Mn", "4g", 0.1759, 0.1413, 0], ["Pd", "2b", 0, 0, 0.5], ["Pd", "4g", 0.1862, 0.394, 0], ["Pd", "4h", 0.0705, 0.7393, 0.5], ["Ge", "2d", 0, 0.5, 0.5]], "relaxed_in": "r²SCAN", "starting_structure": "a calculated one from the Alexandria database"}, "values": {"mean_charges_e": {"Mn": 0.95, "Pd": -0.45, "Ge": 0.35}, "mean_basin_volumes_Å3": {"Mn": 10.8, "Pd": 16.7, "Ge": 13.5}}, "ground_state": {"method": "r²SCAN", "program": "our DFT code", "energy_above_hull_meV_per_atom": 0, "magnetic_order": "antiferromagnetic"}, "run_times": {"this_property": ["Our DFT code, r²SCAN single point with Bader charges (16 atoms, 378 k-points, spin-polarised): 1.8 min on 16 vCPUs (AMD EPYC)."]}}